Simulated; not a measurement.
{"formula": "MgPd4Zn2Ge", "space_group": "P4/mmm", "property": "Bader charges", "method": {"name": "r²SCAN, with Bader's analysis of the density", "program": "our DFT code", "known_error": "In our tests on over 100 crystals, our DFT code's and VASP's mean charges of an element differed by 0.01 e in the median, and by about 0.3 e at most, in perchlorates, where our DFT code's match a calculation with all the electrons."}, "notes": ["Sites are numbered by element in the order of the structure's list, and are given only where an element's atoms differ by 0.05 e or more.", "A Bader charge is not an oxidation state: in a salt it's usually smaller, and in an alloy it also counts how the atoms share the space.", "Our own script averages the atoms' charges, and gives any maximum of the density on a bond between two like atoms of a non-metal or metalloid to those atoms.", "Electrons between the atoms, as in an electride, count as an atom's unless the density has a maximum there."], "values": {"mean_charges_e": {"Mg": 1.61, "Pd": -0.69, "Zn": 0.41, "Ge": 0.33}, "charges_of_unlike_sites_e": {"Zn1": 0.5, "Zn2": 0.32}, "mean_basin_volumes_Å3": {"Mg": 5.3, "Pd": 18.4, "Zn": 12.0, "Ge": 13.7}}, "structure": {"cell": {"a": 4.344, "c": 6.177}, "sites": [["Mg", "1a", 0, 0, 0], ["Pd", "4i", 0, 0.5, 0.2609], ["Zn", "1b", 0, 0, 0.5], ["Zn", "1c", 0.5, 0.5, 0], ["Ge", "1d", 0.5, 0.5, 0.5]], "relaxed_in": "r²SCAN", "starting_structure": "a calculated one from the Open Quantum Materials Database"}, "ground_state": {"method": "r²SCAN", "program": "our DFT code", "energy_above_hull_meV_per_atom": 54, "magnetic_order": "none"}, "run_times": {"this_property": ["Our DFT code, r²SCAN single point with Bader charges (8 atoms, 720 k-points): 21 s on 4 vCPUs (AMD EPYC)."]}}